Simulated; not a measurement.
{"formula": "Fr3P2", "space_group": "C2/c", "property": "electric field gradients and quadrupole couplings", "method": {"name": "r²SCAN+rVV10", "program": "dft", "known_error": "In our tests on 74 crystals, none a known magnet or with a U, 83 quadrupole couplings lay typically 10% from the measured ones, but small ones can be far off, and in four salts with nearly degenerate d orbitals Fe's Mössbauer splittings were mostly 1.6 to 3 times too large."}, "notes": ["The gradients are for atoms at rest. Vzz is the tensor's principal value of largest size. A site's number counts its element's sites in the structure's order.", "We haven't compared a gradient at Fr1 and Fr2 with measurement, so the known error doesn't cover it.", "The gradients are those of the magnetic state, whose order, uneven filling of the orbitals or slight distortion can give a site a gradient or an asymmetry that the structure's symmetry forbids. Where it makes a site's atoms differ, the largest is given.", "The values leave out spin–orbit coupling.", "The remaining notes are on the crystal's structure and ground state.", "Nearly all the compounds of Fr from which the hull is built are copies of like elements' compounds, so a missing competing phase is likelier than usual."], "caution": "Some of these results are doubtful; see the notes after them.", "structure": {"cell": {"a": 9.258, "b": 9.531, "c": 9.301, "beta": 104.55}, "sites": [["Fr", "4e", 0, 0.1766, 0.25], ["Fr", "8f", 0.2044, 0.4589, 0.9724], ["P", "8f", 0.0763, 0.1982, 0.6797]], "relaxed_in": "r²SCAN+rVV10", "starting_structure": "a guess, made by putting other elements into a structure that a learned potential had relaxed, and scaling its cell"}, "values": {"sites": {"Fr1": {"Vzz_1e21_V_per_m2": -7.84, "asymmetry": 0.48, "Vzz_axis": "along c (towards a neighbouring P)"}, "Fr2": {"Vzz_1e21_V_per_m2": -14.8, "asymmetry": 0.87, "Vzz_axis": "towards a neighbouring P"}, "P": {"Vzz_1e21_V_per_m2": 4.48, "asymmetry": 0.14}}}, "ground_state": {"method": "r²SCAN+rVV10", "program": "dft", "energy_above_hull_meV_per_atom": 5, "magnetic_order": "ferromagnetic", "kind_of_order_is_decided_in_this_method": false}, "notes_on_the_results": {"notes": ["At P, a coarser mesh of k-points may change the gradient by up to a quarter, or by 0.04 × 10²¹ V/m² where it is small.", "Where the asymmetry is near 1, Vzz's sign and axis say little.", "The remaining notes are on the crystal's structure and ground state.", "DFT often gives a metal weak moments that the real one lacks, so this one's may not be real."]}, "run_times": {"this_property": ["r²SCAN+rVV10 single point with electric field gradients, 2 runs (10 atoms, spin-polarised): 2.2 min (605 k-points) and 4.0 min (1,080 k-points) on 16 vCPUs (Intel Xeon)."]}}